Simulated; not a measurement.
{"formula": "BaLaCo4As4", "space_group": "P4/mmm", "property": "plasma frequency and Fermi velocity", "method": {"name": "r²SCAN", "program": "The DFT code and BoltzTraP2 26.3.1", "known_error": "In our tests on 28 metals, its plasma frequencies missed the measured ones by 13% in the median and were mostly too high, most of all in the magnets Fe and FeSn, at 1.7 and 2.6 times the measured."}, "notes": ["BoltzTraP2 interpolated the bands from 387 irreducible k-points. The sums over the Fermi surface are at 300 K, without spin–orbit coupling. The plasma frequency is Drude's, unscreened. All electrons are taken to have one mean free path λ, which isn't calculated. Correlations that make electrons heavier are left out.", "These are the figures of the magnetic order that is given, and can change much with that order.", "The remaining notes are on the crystal's structure and ground state.", "r²SCAN puts the magnetic metals Cr, Fe and Co too low in energy beside many of their compounds, so one that has been made can seem unstable, most of all where that element is among its competing phases.", "r²SCAN can give a metal moments that are too large, or that the real one lacks, and can choose the wrong order."], "caution": "The crystal's structure or ground state is in some doubt; see the notes after the results.", "structure": {"cell": {"a": 4.05, "c": 11.341}, "sites": [["Ba", "1a", 0, 0, 0], ["La", "1d", 0.5, 0.5, 0.5], ["Co", "4i", 0, 0.5, 0.2693], ["As", "2g", 0, 0, 0.3682], ["As", "2h", 0.5, 0.5, 0.168]], "relaxed_in": "r²SCAN", "starting_structure": "a calculated one, made by putting other elements into a structure from the Materials Project or the Crystallography Open Database and relaxing it with the learned potential PET-OMat"}, "values": {"plasma_frequency_eV": 3.31, "rms_fermi_velocity_1e5_m_per_s": 3.74, "resistivity_times_mean_free_path_1e-16_ohm_m2": 17.8, "lowest_plasma_frequency_eV": 1.7, "highest_plasma_frequency_eV": 3.88, "resistivity_times_mean_free_path_along_best_axis_1e-16_ohm_m2": 13.4, "resistivity_times_mean_free_path_along_worst_axis_1e-16_ohm_m2": 50.9}, "ground_state": {"method": "r²SCAN", "program": "dft", "energy_above_hull_meV_per_atom": 36, "magnetic_order": "antiferromagnetic", "kind_of_order_is_decided_in_this_method": false}, "notes_on_the_results": {"notes": ["The plasma frequency is 3.88 eV in the ab plane and 1.70 along c, with a root mean square of 3.31. On their own k-mesh, these sums have 0.56 states per eV and atom at the Fermi level.", "The resistivity times λ is 13.4 × 10⁻¹⁶ Ω m² in the ab plane and 50.9 along c, with a harmonic mean of 17.8.", "The remaining notes are on the crystal's structure and ground state.", "The magnetic order is undecided, since the lowest states are too close to rank with confidence."]}, "run_times": {"this_property": ["r²SCAN single point with band energies, 8 runs (20 atoms, 288 k-points, spin-polarised): from 26 s (bands at 36 k-points) to 3.3 min (bands at 320 k-points) on 16 vCPUs, summing to 14 min.", "BoltzTraP2, band interpolation and Boltzmann transport, 4 runs (20 atoms, 30 bands): from 6 s (36 irreducible k-points) to 9 s (387 irreducible k-points) on 4 vCPUs (Intel Xeon), summing to 27 s.", "Together these used 3.9 vCPU-hours."]}}